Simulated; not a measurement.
{"formula": "TiNbZn4", "space_group": "Pmmm", "property": "plasma frequency and Fermi velocity", "method": {"name": "r²SCAN", "program": "The DFT code and BoltzTraP2 26.3.1", "known_error": "In our tests on 28 metals, its plasma frequencies missed the measured ones by 13% in the median and were mostly too high, most of all in the magnets Fe and FeSn, at 1.7 and 2.6 times the measured."}, "notes": ["BoltzTraP2 interpolated the bands from 502 irreducible k-points. The sums over the Fermi surface are at 300 K, without spin–orbit coupling. The plasma frequency is Drude's, unscreened. All electrons are taken to have one mean free path λ, which isn't calculated. Correlations that make electrons heavier are left out.", "These are the figures of the magnetic order that is given, and can change much with that order."], "caution": "The crystal's structure or ground state is in some doubt; see the notes after the results.", "structure": {"cell": {"a": 2.949, "b": 4.209, "c": 7.302}, "sites": [["Ti", "1a", 0, 0, 0], ["Nb", "1g", 0, 0.5, 0.5], ["Zn", "2s", 0.5, 0, 0.3321], ["Zn", "2t", 0.5, 0.5, 0.1654]], "relaxed_in": "r²SCAN", "starting_structure": "a calculated one from the Alexandria database"}, "values": {"plasma_frequency_eV": 2.92, "rms_fermi_velocity_1e5_m_per_s": 3.12, "resistivity_times_mean_free_path_1e-16_ohm_m2": 18.8, "lowest_plasma_frequency_eV": 2.17, "highest_plasma_frequency_eV": 3.97, "resistivity_times_mean_free_path_along_best_axis_1e-16_ohm_m2": 10.9, "resistivity_times_mean_free_path_along_worst_axis_1e-16_ohm_m2": 30.4}, "ground_state": {"method": "r²SCAN", "program": "dft", "energy_above_hull_meV_per_atom": 102, "magnetic_order": "antiferromagnetic", "kind_of_order_is_decided_in_this_method": false}, "notes_on_the_results": {"notes": ["The plasma frequency is 3.97 eV along a, 2.25 along b and 2.17 along c, with a root mean square of 2.92. On their own k-mesh, these sums have 0.51 states per eV and atom at the Fermi level.", "The resistivity times λ is 10.9 × 10⁻¹⁶ Ω m² along a, 29.3 along b and 30.4 along c, with a harmonic mean of 18.8.", "The remaining notes are on the crystal's structure and ground state.", "The magnetic order is undecided, since the lowest states are too close to rank with confidence. DFT often gives a metal weak moments that the real one lacks, so this one's may not be real."]}, "run_times": {"this_property": ["r²SCAN single point with band energies, 5 runs (12 atoms, 504 k-points, spin-polarised): from 14 s (bands at 81 k-points) to 94 s (bands at 320 k-points) on 16 vCPUs, summing to 3.0 min.", "BoltzTraP2, band interpolation and Boltzmann transport, 3 runs (12 atoms, 18 bands): from 5 s (198 irreducible k-points) to 6 s (502 irreducible k-points) on 4 vCPUs (Intel Xeon), summing to 17 s.", "Together these used 50 vCPU-minutes."]}}